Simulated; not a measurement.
{"formula": "KNa2Tl3I6", "space_group": "C2/m", "property": "orbital make-up of the electronic states", "method": {"name": "r²SCAN+rVV10, with Löwdin's projections of the states", "program": "our DFT code", "known_error": "In our tests on 61 crystals, our DFT code and VASP agreed within 0.05 eV on a centre and 1 point on a share nine times in ten, but another choice of orbitals often changes a share by 10 to 60% of itself, and typically moves a centre by 0.1 eV, or by 0.3 for an early metal's d and 0.7 for a metal's p."}, "notes": ["Our DFT code projects the states on free atoms' orbitals, made orthogonal by Löwdin's method, and our own script averages over energy, so counts and shares are approximate.", "A shell's centre is the mean energy of the middle 80% of its filled states, over all its element's atoms, and its marks are the means around their 10% and 90% points. Its count includes its share of the bonds, so a formally empty shell has one too.", "Energies are from the valence-band top, and states are counted down to −17 eV. A shell may have gaps between its marks, so its centre is a mean and needn't be a level. Weight in a distant band can pull a mark far out, and the centre too.", "The shares of the highest filled and the lowest empty state are means over any states that are degenerate with them. Those within 0.3 eV can differ, since a flatter band nearby can outweigh that state.", "The rest of the states lies in shells that aren't named, such as most elements' outer s, or in no orbital, as between the atoms. Most metals' empty p shells aren't projected on, so their neighbours' counts and shares take in part of that weight.", "These states are calculated without spin–orbit coupling, which would split I 5p and Tl 6p.", "The remaining notes are on the crystal's structure and ground state.", "Without spin–orbit coupling, the gap in r²SCAN+rVV10 of a halide of Tl or Pb is typically about 10% too narrow.", "With spin–orbit coupling a gap in r²SCAN+rVV10 is usually too narrow, so it needn't be nearer the real one than the gap without."], "structure": {"cell": {"a": 21.007, "b": 4.759, "c": 9.71, "beta": 104.53}, "sites": [["K", "2a", 0, 0, 0], ["Na", "4i", 0.3296, 0, 0.6636], ["Tl", "2c", 0, 0, 0.5], ["Tl", "4i", 0.3369, 0, 0.1713], ["I", "4i", 0.17, 0, 0.102], ["I", "4i", 0.1723, 0, 0.5696], ["I", "4i", 0.4878, 0, 0.7451]], "relaxed_in": "r²SCAN+rVV10", "starting_structure": "a calculated one from the Alexandria database"}, "values": {"filled_shells": {"K 3p": {"electrons_per_atom": 6.0, "centre_eV": -13.07, "lower_mark_eV": -13.1, "upper_mark_eV": -12.8}, "Tl 6s": {"electrons_per_atom": 2.0, "centre_eV": -4.06, "lower_mark_eV": -4.9, "upper_mark_eV": -0.5}, "Tl 6p": {"electrons_per_atom": 0.9, "centre_eV": null, "lower_mark_eV": null, "upper_mark_eV": -1.4}, "I 5p": {"electrons_per_atom": 5.5, "centre_eV": -1.53, "lower_mark_eV": -2.7, "upper_mark_eV": -0.7}}, "shares_within_0.3_eV_of_the_valence_band_top_percent": {"I 5p": 75, "Tl 6s": 22, "Tl 6p": 1, "the rest": 2}, "shares_within_0.3_eV_of_the_conduction_band_bottom_percent": {"Tl 6p": 69, "I 5p": 10, "the rest": 21}, "shares_of_the_highest_filled_state_percent": {"I 5p": 76, "Tl 6s": 22, "the rest": 1}, "shares_of_the_lowest_empty_state_percent": {"Tl 6p": 72, "I 5p": 12, "the rest": 16}}, "ground_state": {"method": "r²SCAN+rVV10", "program": "our DFT code", "energy_above_hull_meV_per_atom": 23, "magnetic_order": "none"}, "repeats": [{"of": "the analysis of the shells", "report": ["Where the record gives no value, any figure that this repeat has for it isn't a value either.", "Our own script projected VASP's r²SCAN+rVV10 states of our DFT code's structure on free atoms' orbitals, made orthogonal by Löwdin's method, so counts and shares are approximate.", "Filled states per atom, of the shells that this analysis covers, with their centre, and in brackets their mean energies around the 10% and the 90% mark: K 3p, 6.0 electrons at −13.09 eV (−13.16 to −12.86); Tl 6s, 2.0 electrons at −4.06 eV (−4.85 to −0.53); Tl 6p, 0.9 electrons at −3.27 eV (−11.74 to −1.35); I 5p, 5.5 electrons at −1.52 eV (−2.74 to −0.70).", "Energies are from the valence-band top, and states are counted down to −17 eV. A shell may have gaps between its marks, and a little weight in a distant band can pull either one far out.", "The highest energy at which K 3p holds most of the states is −13.00 eV, and the next band begins 0.95 eV above that."]}, {"of": "the analysis of the band edges", "report": ["Where the record gives no value, any figure that this repeat has for it isn't a value either.", "Our own script projected VASP's r²SCAN+rVV10 states of our DFT code's structure on free atoms' orbitals, made orthogonal by Löwdin's method, so counts and shares are approximate.", "States within 0.3 eV of the valence-band top: 75% I 5p, 22% Tl 6s and 1% Tl 6p. The highest filled state itself is 76% I 5p and 22% Tl 6s.", "States within 0.3 eV of the conduction-band bottom: 69% Tl 6p, 10% I 5p and 20% in other orbitals. The lowest empty state itself is 72% Tl 6p, 12% I 5p and 16% in other orbitals.", "The analysis covers only Tl 6s, Tl 6p and I 5p, so any other shell, such as the s of K and Na, counts among the other orbitals, however large its part."]}], "notes_on_the_results": {"notes": ["Part of Tl 6p lies far down, among the s bands, which pull its lower mark down to −11.8 eV, and can pull its centre too, which comes out at −3.38 eV, so neither is given as a value.", "The highest energy at which K 3p holds most of the states is −13.00 eV, and the next band begins 0.95 eV above that."]}, "run_times": {"this_property": ["Our DFT code, r²SCAN+rVV10 single point with density of states (12 atoms, 108 k-points, 864-point k-mesh for the density of states): 1.7 min on 16 vCPUs (Intel Xeon)."]}}